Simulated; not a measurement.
{"formula": "Fe3Ga2Si3", "space_group": "P-1", "property": "a calculation that gave no result", "of": {"calculation": "a fit to the energies of spin orders", "settings": {"transition": "Néel"}}, "method": {"name": "a fit to the energies of spin orders, for the crystal as relaxed in r²SCAN", "program": "The DFT code for the ground state"}, "notes": ["The remaining notes are on the crystal's structure and ground state.", "r²SCAN puts the magnetic metals Cr, Fe and Co too low in energy beside many of their compounds, so one that has been made can seem unstable, most of all where that element is among its competing phases.", "In an intermetallic compound, boride, carbide or silicide of a transition metal, the gap in r²SCAN can be too wide as well as too narrow.", "r²SCAN can choose the wrong magnetic order, or give one to a crystal that really has none."], "caution": "The crystal's structure or ground state is in some doubt; see the notes after the results.", "structure": {"cell": {"a": 4.574, "b": 6.339, "c": 7.454, "alpha": 102.58, "beta": 107, "gamma": 100.24}, "sites": [["Fe", "2i", 0.0404, 0.2886, 0.4173], ["Fe", "2i", 0.1332, 0.3156, 0.0557], ["Fe", "2i", 0.3655, 0.0311, 0.2342], ["Ga", "2i", 0.0324, 0.6299, 0.2678], ["Ga", "2i", 0.4271, 0.6765, 0.0721], ["Si", "2i", 0.1842, 0.9744, 0.891], ["Si", "2i", 0.2679, 0.026, 0.5227], ["Si", "2i", 0.4627, 0.5931, 0.6496]], "relaxed_in": "r²SCAN", "starting_structure": "a guess, made by putting other elements into another crystal's structure, and relaxing or resizing it with learned potentials"}, "ground_state": {"method": "r²SCAN", "program": "dft", "energy_above_hull_meV_per_atom": 68, "magnetic_order": "antiferromagnetic", "kind_of_order_is_decided_in_this_method": false}, "notes_on_the_results": {"notes": ["The calculation in r²SCAN gave no ordering temperature. The couplings were to be fitted to the energies of collinear orders. 18 runs were made, in cells of up to 32 atoms, of which 17 are left out, for moments that changed their sizes or directions. The k-meshes have 112 points. That leaves too few to fix the couplings, so there are no values. Spins that turn over or change size with their order don't follow a Heisenberg model.", "The remaining notes are on the crystal's structure and ground state.", "The magnetic order is undecided, since the lowest states are too close to rank with confidence."]}, "run_times": {"this_calculation": ["r²SCAN single point, 35 runs (spin-polarised): from 16 s (16 atoms, 112 k-points) to 92 s (32 atoms, 56 k-points) on 16 vCPUs (AMD EPYC), summing to 29 min."]}}